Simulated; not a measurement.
{"formula": "CrTiWO6", "space_group": "P4_2nm", "property": "electronic permittivity and Born charges", "method": {"name": "HSE06 perturbation theory, with the ions held, on the structure from r²SCAN+U (U = 1 eV on Cr, 1.4 eV on Ti and 3 eV on W), in its magnetic order", "program": "dft", "known_error": "In our tests of HSE06 on 15 magnetic insulators, beside four in which it gave no value or didn't finish, the electronic permittivity was typically 6% from the measured one, and no crystal's mean error was much over 10%, except in two compounds of Eu, whose values were 20 and 51% too high, but no tested crystal had a moment on a 4d or 5d metal."}, "notes": ["The indices and the reflectance, at normal incidence, hold well below the gap and above the vibrations, and the polarisability is by Clausius and Mossotti's relation. A single permittivity is a mean over directions, and the single index and the reflectance follow from the mean electronic permittivity. The principal indices are listed lowest first, and the birefringence is their spread.", "Tensors have x along a and y in the plane of a and b, and a Born tensor is that of the atom at its site's listed position, with a row for each direction of the field. An element's sites are numbered in the structure's order.", "The structure's stability wasn't tested in HSE06.", "The values leave out spin–orbit coupling.", "The remaining notes are on the crystal's structure and ground state.", "The gap in r²SCAN+U may be too narrow, but a U on Mo or W can also open a gap in a crystal that is really a metal.", "The magnetic orders were compared without spin–orbit coupling, which is strong on W, and can change which is lowest.", "r²SCAN+U can choose the wrong magnetic order, or give one to a crystal that really has none."], "caution": "Some of these results are doubtful; see the notes after them.", "values": {"electronic_permittivity": 6.43, "refractive_index": 2.54, "principal_refractive_indices": [2.459, 2.459, 2.684], "birefringence": 0.226, "reflectance_below_the_gap": 0.189, "electronic_polarisability_Å3_per_formula_unit": 14.7, "electronic_permittivity_tensor": [[6.04, 0, 0], [0, 6.04, 0], [0, 0, 7.21]], "born_charges_e": [{"site": "Cr", "mean": 3.72, "tensor": [[3.68, -0.44, 0], [-0.44, 3.68, 0], [0, 0, 3.8]]}, {"site": "Ti", "mean": 6.53, "tensor": [[6.15, -0.83, 0], [-0.83, 6.15, 0], [0, 0, 7.29]]}, {"site": "W", "mean": 6.75, "tensor": [[6.8, -1.92, 0], [-1.92, 6.8, 0], [0, 0, 6.65]]}, {"site": "O1", "mean": -2.55, "tensor": [[-2.28, -1.06, -0.04], [-1.06, -2.28, -0.04], [0.54, 0.54, -3.09]]}, {"site": "O2", "mean": -2.87, "tensor": [[-2.84, -1.63, -0.48], [-1.63, -2.84, -0.48], [-0.74, -0.74, -2.93]]}, {"site": "O3", "mean": -3.08, "tensor": [[-3.2, -2.04, 0.31], [-2.04, -3.2, 0.31], [0.26, 0.26, -2.85]]}]}, "structure": {"cell": {"a": 4.573, "c": 9.117}, "sites": [["Cr", "2a", 0, 0, 0], ["Ti", "2a", 0, 0, 0.3384], ["W", "2a", 0, 0, 0.6665], ["O", "4c", 0.196, 0.196, 0.4956], ["O", "4c", 0.1961, 0.1961, 0.833], ["O", "4c", 0.2016, 0.2016, 0.167]], "relaxed_in": "r²SCAN+U (U = 1 eV on Cr, 1.4 eV on Ti and 3 eV on W)", "starting_structure": "a calculated one from the Alexandria database"}, "ground_state": {"method": "r²SCAN+U", "program": "dft", "energy_above_hull_meV_per_atom": 6, "magnetic_order": "ferromagnetic"}, "notes_on_the_results": {"notes": ["Where the gap without exact exchange is narrow or closed, as it is here, HSE06's electronic permittivity can be far off."]}, "run_times": {"this_property": ["HSE06 single point (18 atoms, 75 k-points, spin-polarised): 2.4 min on 16 vCPUs (AMD EPYC).", "HSE06 DFPT permittivity and Born charges with their ground state (18 atoms, 75 k-points, further k-points of its own for the field's response, spin-polarised): 5.4 min on 32 vCPUs (AMD EPYC).", "Together these used 3.5 vCPU-hours."]}}